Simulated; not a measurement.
{"formula": "Cr5B3", "space_group": "I4/mcm", "property": "pair of antisites", "of": {"defect": "B and Cr on each other's sites", "charge": 0}, "method": {"name": "r²SCAN supercell, relaxed in a fixed cell", "program": "dft", "known_error": "It wasn't checked against measurement; in seven tests a larger cell changed it by up to 0.34 eV, and may change it by more where the two atoms aren't neighbours or leave their sites."}, "notes": ["Those differ slightly, which adds to the error of any difference between the runs, and can by itself fail a check.", "An element's sites are numbered in the order in which the structure lists them.", "The remaining notes are on the crystal's structure and ground state.", "r²SCAN puts the magnetic metals Cr, Fe and Co too low in energy beside many of their compounds, so one that has been made can seem unstable, most of all where that element is among its competing phases."], "structure": {"cell": {"a": 5.41, "c": 9.862}, "sites": [["Cr", "4c", 0, 0, 0], ["Cr", "16l", 0.1714, 0.6714, 0.1459], ["B", "4a", 0, 0, 0.25], ["B", "8h", 0.3819, 0.8819, 0]], "relaxed_in": "r²SCAN", "starting_structure": "a calculated one from the Materials Project"}, "values": {"energy_to_exchange_two_nearby_atoms_eV": null}, "ground_state": {"method": "r²SCAN", "program": "dft", "energy_above_hull_meV_per_atom": 39, "magnetic_order": "none"}, "notes_on_the_results": {"notes": ["Its energy isn't settled. It changes the moments of atoms over 5.1 Å away by up to 0.4 μB, so either its own holes or electrons have settled far from it, or the whole supercell has turned magnetic. In a supercell of 80 atoms that repeats every 9.9 Å, the calculation gave 4.08 eV for the exchange of B2–Cr2 (2.16 Å). The cell's net moment changed by 0.56 μB. A lone swap's energy in this crystal may be very different, so nothing here counts as a value. A learned potential (PET-OMat) gave DFT its first guess."]}, "run_times": {"this_property": ["The learned potential PET-OMat, relaxations of a supercell with an antisite pair (80 atoms, 5 defect positions): 49 s on 16 vCPUs (Intel Xeon).", "r²SCAN relaxation in a fixed cell, 10 runs (80 atoms, 3×3×3 k-mesh): from 42 s (5 steps) to 16 min (spin-polarised, 6 steps) on 16 vCPUs (AMD EPYC), summing to 48 min.", "r²SCAN single point, 3 runs: from 67 s (16 atoms, 960 k-points) to 8.3 min (80 atoms, 3×3×3 k-mesh, spin-polarised) on 16 vCPUs (AMD EPYC), summing to 12 min.", "r²SCAN single point (16 atoms, 135 k-points): 9 s on 4 vCPUs (AMD EPYC).", "r²SCAN single point (80 atoms, 192 k-points, spin-polarised): 18 min on 32 vCPUs (AMD EPYC).", "r²SCAN single point, with its SCF unconverged, 3 runs (80 atoms, 3×3×3 k-mesh, spin-polarised): 22 to 35 min each on 16 vCPUs (AMD EPYC), summing to 85 min.", "r²SCAN single point, 3 runs (80 atoms, 3×3×3 k-mesh, spin-polarised): 67 min to 2.5 h each on 32 vCPUs (AMD EPYC), summing to 5.9 h.", "r²SCAN relaxation in a fixed cell, with its SCF unconverged (80 atoms, 3×3×3 k-mesh, spin-polarised, 4 steps): 1.9 h on 16 vCPUs (AMD EPYC).", "r²SCAN relaxation in a fixed cell, unfinished (80 atoms, 3×3×3 k-mesh, spin-polarised): 5.0 h on 32 vCPUs (Intel Xeon).", "Together these used 428 vCPU-hours.", "Its runs, timed or not, include those on the perfect crystal."]}}